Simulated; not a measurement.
{"material": "amorphous Si₆₈Li₃₂ oxide", "family": "silicate glasses and oxynitrides", "design": {"base": "Si", "second": "Li", "second_percent": 32, "third": null, "third_percent": 0, "fourth": null, "fourth_percent": 0, "nitrogen": 0}, "nominal_atomic_percent": {"Li": 12.7, "O": 60.32, "Si": 26.98}, "method": "The learned potential PET-MAD-S 1.6 cooled 6 melts of about 99 atoms (starting temperature 4100 to 4500 K) at 110 to 120 K/ps, with its pressure corrected to DFT's, to 45% of their starting temperature, and then to 300 K in a few ps. r²SCAN+rVV10 then relaxed each glass's atoms and volume at 0 K. Springs kept the hot anions from pairing. So fast a quench leaves more disorder than a real glass has, and the composition may really crystallise or unmix. VASP then calculated the cells in r²SCAN+rVV10 at one k-point, without spin. A cell counts as relaxed if no force is over 0.15 eV/Å. A learned potential proposes how the ions follow a strain or a field, and directions in which it slides are pinned. That can leave one cell's modulus a fifth too high. The moduli are Voigt's averages, an upper bound. Neighbours are counted within 1.32 times the cation's usual distance to its three nearest anions, and their means are over the cations. The mean bond length averages each kind of bond's median. The formation energy is from the elements' crystals and molecules, whose runs had their own cutoff and k-meshes, with no correction. The electrons' responses are plain r²SCAN's. The spectrum is of independent electrons on a finer mesh, with the empty bands raised by HSE06's shift. Tauc's line is fitted where α is 30,000 to 200,000 per cm, and no gap is given where it ends well below the cells' lowest transitions. The index is at 633 nm, from ε∞ in a finite field, with that spectrum's dispersion.", "check_against_measurements": {"summary": "Against measurements on dense films and bulk glasses of oxides and oxynitrides, this method's mean error, and its root-mean-square error in a change, were: density 1% low and 5% (45 cases); Young's modulus 18% low and 21% (29 cases); index 1% high and 3% (34 cases); dielectric constant κ 3% low and 37% (76 cases); Tauc gap 13% low and 23% (31 cases, and 1 with no value). Over amorphous materials of all sorts, they were 1% high and 2% for 50 bond lengths, and 1% high and 13% for 53 coordination numbers. No formation energy or thermal conductivity was compared.", "properties": {"density": {"bar": "met", "least_change_taken_as_resolved": "12%"}, "Young's modulus": {"bar": "missed, with an error in a change of 21% (23% among films), against a bar of 11% and 64% for predicting no change", "least_change_taken_as_resolved": "26%"}, "refractive index": {"bar": "missed, with an error in a change of 4.1% among films, against a bar of 3.5% and 19% for predicting no change", "least_change_taken_as_resolved": "7%"}, "dielectric constant κ": {"bar": "missed, with an error in a change of 37% (45% among films), against a bar of 15% and 90% for predicting no change", "least_change_taken_as_resolved": "57%"}, "Tauc gap": {"bar": "missed, with an error in a change of 23%, against a bar of 9% and 39% for predicting no change", "least_change_taken_as_resolved": "26%"}, "mean bond length": {"bar": "missed, with an error in a change of 2.7% among films, against a bar of 2% and 22% for predicting no change", "least_change_taken_as_resolved": "4%"}, "mean coordination number": {"bar": "missed, with an error in a change of 13% (15% among films), against a bar of 10% and 69% for predicting no change", "least_change_taken_as_resolved": "17%"}}}, "density_g_per_cm3": {"mean": 2.307, "standard_error": 0.043, "cells": 6}, "youngs_modulus_gpa": {"mean": 62.243, "standard_error": 3.554, "cells": 6}, "refractive_index": {"mean": 1.516, "standard_error": 0.01, "cells": 4}, "static_dielectric_constant": {"mean": 5.462, "standard_error": 0.214, "cells": 4}, "tauc_gap_ev": {"mean": 6.808, "standard_error": 0.055, "cells": 4}, "mean_coordination": {"mean": 3.894, "standard_error": 0.021, "cells": 6}, "mean_bond_length_angstrom": {"mean": 1.732, "standard_error": 0.004, "cells": 6}, "formation_energy_ev_per_atom": {"mean": -2.85, "standard_error": 0.01, "cells": 6}, "reuss_lower_bound_on_youngs_modulus_gpa": 43.753, "neighbours": {"Li": {"O": {"number": 3.618, "median_distance_angstrom": 1.987}}, "O": {"Li": {"number": 0.768, "median_distance_angstrom": 1.987}, "Si": {"number": 1.799, "median_distance_angstrom": 1.623}}, "Si": {"O": {"number": 4.025, "median_distance_angstrom": 1.623}}}, "spectrum": {"note": "Near and below the gap it includes the defect states that so fast a quench leaves.", "photon_energy_ev": [5.8, 6.3, 6.8, 7.3, 7.8, 8.3, 8.8, 9.3, 9.8], "epsilon_2": [0.002, 0.012, 0.05, 0.099, 0.161, 0.274, 0.459, 0.719, 1.002]}, "notes_on_the_results": {"remarks": ["HSE06's highest filled and lowest empty levels at Γ, which may be a defect's, lie 5.41, 6.01, 5.79, 6.02 eV apart in the cells. It puts the six levels on each side of the gap 1.13 eV further apart, on average, than r²SCAN does.", "Tauc's line is fitted to the cells' mean r²SCAN spectrum of independent electrons, raised by that much, where α is 30,000 to 200,000 cm⁻¹. α first reaches 10,000 cm⁻¹ at 6.80 eV and 100,000 cm⁻¹ at 8.70 eV.", "The cells' own indices are 1.501, 1.498, 1.533, 1.532, and those cells' mean density is 2.337 g/cm³."]}, "run_times": ["melt and quench on the learned potential PET-MAD-S 1.6 (with VASP's single points, to correct its pressure), 5 runs (96 to 102 atoms): 5,143 to 7,327 s each on 4 vCPUs (AMD EPYC).", "r²SCAN+rVV10 relaxation in VASP, 6 runs (96 to 102 atoms): 245 to 696 s each on 16 vCPUs (AMD EPYC, Intel Xeon).", "r²SCAN response to a field in VASP, 4 runs (96 to 102 atoms): 446 to 2,054 s each on 16 vCPUs (AMD EPYC, Intel Xeon).", "r²SCAN response to a field in VASP (again, by damped steps, as the Born charges had missed their sum rule), 2 runs (99 to 102 atoms): 1,324 to 2,171 s each on 16 vCPUs (AMD EPYC).", "r²SCAN+rVV10 force constants in VASP, 4 runs (96 to 102 atoms): 431 to 564 s each on 16 vCPUs (AMD EPYC).", "r²SCAN+rVV10 elastic constants in VASP, 6 runs (96 to 102 atoms): 497 to 1,005 s each on 16 vCPUs (AMD EPYC, Intel Xeon).", "HSE06 levels in VASP, 4 runs (96 to 102 atoms): 65 to 155 s each on 16 vCPUs (AMD EPYC, Intel Xeon).", "r²SCAN optical spectrum in VASP, 4 runs (96 to 102 atoms): 316 to 636 s each on 16 vCPUs (AMD EPYC, Intel Xeon).", "melt and quench on the learned potential PET-MAD-S 1.6 (96 atoms): 3,851 s on 4 vCPUs (Intel Xeon)."]}